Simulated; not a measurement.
{"formula": "Ca2SnBi4", "space_group": "I4/mmm", "property": "optical response and colour of a metal", "method": {"name": "r²SCAN+rVV10", "program": "dft", "known_error": "In our tests on 21 metals, its reflectance near 633 nm missed the measured one by 4 percentage points in the median, but by 19 to 28 in copper, TiN and AuAl₂, and in an earlier test by 38 in VN."}, "notes": ["The spectrum is that of independent particles, without local fields or spin–orbit coupling. The free electrons' damping isn't calculated, but taken as 0.1 eV. The transitions between bands are smeared by 0.1 eV, and their lifetimes, which would smooth peaks and dips, are left out.", "A reflectance is a flat surface's at normal incidence, and the colour is that of its mirror reflection in daylight. They and ε are means over polarisations. The film is free-standing and has that mean ε, and the sunlight is AM1.5G. The sphere is far smaller than the wavelength, and a value for a range is a mean over photon energy.", "The lowest plasmon is taken as the first energy at which ε₁ rises through zero with an ε₂ under 2, or under 5 if that zero is sharp. The strongest peak of energy loss can lie far higher. Over 8 eV ε₁ often grazes zero, so the plasmon can be many eV wide, and another zero could have counted. Its energy hasn't been tested against measurement."], "values": {"unscreened_plasma_energy_of_free_electrons_eV": 6.57, "least_unscreened_plasma_energy_over_polarisations_eV": 4.33, "polarisation_of_plasmon_and_onset": "across c", "lowest_plasmon_eV": 12.55, "interband_onset_eV": null, "reflectance_percent": {"450 nm": 63, "550 nm": 73, "633 nm": 77, "650 nm": 77}, "permittivity_at_633_nm": {"ε1": -17, "ε2": 11}, "interband_ε2": {"0.5 eV": 81, "0.75 eV": 50, "1 eV": 33, "1.25 eV": 23, "1.5 eV": 17, "2 eV": 10, "3 eV": 4.8, "5 eV": 5.9}, "plasmonic_quality_−ε1/ε2_at_633_nm": 1.5, "colour_CIELAB": {"L*": 88, "a*": 0, "b*": 8, "C*": 8}, "sunlight_absorbed_by_an_opaque_piece_percent": 24, "daylight_through_a_10_nm_film_percent": 35, "width_of_hyperbolic_range_eV": 0.0, "absorption_of_a_small_sphere_in_water_um2_per_um3": {"400 to 700 nm": 22, "700 to 1350 nm": 3.1}, "mean_interband_ε2_from_800_to_2500_nm": 37}, "structure": {"cell": {"a": 6.815, "c": 9.542}, "sites": [["Ca", "4c", 0, 0.5, 0], ["Sn", "2a", 0, 0, 0], ["Bi", "8f", 0.25, 0.25, 0.25]], "relaxed_in": "r²SCAN+rVV10", "starting_structure": "a calculated one from the Alexandria database"}, "ground_state": {"method": "r²SCAN+rVV10", "program": "dft", "energy_above_hull_meV_per_atom": 81, "magnetic_order": "none"}, "notes_on_the_results": {"notes": ["The free electrons' plasma energy is 6.57 eV (7.4 across c and 4.3 along c). The plasmon is given for light polarised across c, where the crystal conducts best. With the transitions between bands, the lowest plasmon lies at 12.55 eV, where that polarisation's ε₁ rises through zero and ε₂, with the free electrons' part, is 0.50.", "Up to 8 eV, the mean ε₂ of the transitions between bands has a local peak of 8.7 at 3.7 eV. For light polarised across c, the ε₂ of the transitions between bands is already over 1 at 0.3 eV, the lowest energy that is looked at, so no onset is given. A clear window, in which it stays under 1 just above the plasmon, is looked for only where the plasmon lies under 5 eV.", "At 633 nm, by axis, ε is −21 + 11i across c and −9.5 + 12i along c. Depending on the polarisation, it reflects 83% across c and 65% along c, a contrast of 17 points by the unrounded values.", "The absorption of a small sphere of it in water has no strong, clear peak between 0.5 and 5 eV, but rises to 91 μm² per μm³ by 5 eV. The sphere's plasmon needs ε₁ near −3.5 and a small ε₂.", "From 2.72 eV to 3.72 eV, ε₁ is negative for one polarisation and positive for another. But to count as hyperbolic it has to be larger in size than ε₂ in both, and no such range is 0.05 eV wide. Within that stretch it comes nearest at 3.40 eV, where ε is −3.6 + 4.9i across c and 5.6 + 8.4i along c."]}, "run_times": {"this_property": ["r²SCAN+rVV10 single point with independent-particle optics (7 atoms, 7×7×7 k-mesh, 120 bands, k·p interpolation between the k-points): 79 s on 4 vCPUs (AMD EPYC)."]}}